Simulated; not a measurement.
{"formula": "Hf3Ti3NiSb2", "space_group": "P-62m", "property": "plasma frequency and Fermi velocity", "method": {"name": "r²SCAN", "program": "The DFT code and BoltzTraP2 26.3.1", "known_error": "In our tests on 28 metals, its plasma frequencies missed the measured ones by 13% in the median and were mostly too high, most of all in the magnets Fe and FeSn, at 1.7 and 2.6 times the measured."}, "notes": ["BoltzTraP2 interpolated the bands from 712 irreducible k-points. The sums over the Fermi surface are at 300 K, without spin–orbit coupling. The plasma frequency is Drude's, unscreened. All electrons are taken to have one mean free path λ, which isn't calculated. Correlations that make electrons heavier are left out.", "These are the figures of the magnetic order that is given, and can change much with that order."], "caution": "The crystal's structure or ground state is in some doubt; see the notes after the results.", "values": {"plasma_frequency_eV": 1.91, "rms_fermi_velocity_1e5_m_per_s": 1.98, "resistivity_times_mean_free_path_1e-16_ohm_m2": 29.9, "lowest_plasma_frequency_eV": 1.49, "highest_plasma_frequency_eV": 2.55, "resistivity_times_mean_free_path_along_best_axis_1e-16_ohm_m2": 16.2, "resistivity_times_mean_free_path_along_worst_axis_1e-16_ohm_m2": 51.9}, "structure": {"cell": {"a": 7.348, "c": 3.655}, "sites": [["Hf", "3f", 0.3897, 0, 0], ["Ti", "3g", 0.7688, 0, 0.5], ["Ni", "1a", 0, 0, 0], ["Sb", "2d", "1/3", "2/3", 0.5]], "relaxed_in": "r²SCAN", "starting_structure": "a calculated one from the Open Quantum Materials Database"}, "ground_state": {"method": "r²SCAN", "program": "dft", "energy_above_hull_meV_per_atom": 0, "magnetic_order": "antiferromagnetic", "kind_of_order_is_decided_in_this_method": false}, "notes_on_the_results": {"notes": ["The plasma frequency is 1.49 eV in the ab plane and 2.55 along c, with a root mean square of 1.91. On their own k-mesh, these sums have 0.67 states per eV and atom at the Fermi level.", "The resistivity times λ is 51.9 × 10⁻¹⁶ Ω m² in the ab plane and 16.2 along c, with a harmonic mean of 29.9.", "The remaining notes are on the crystal's structure and ground state.", "The magnetic order is undecided, since the lowest states are too close to rank with confidence. Only some starts reach its moments, and DFT often gives such a metal moments that the real one lacks, so this one's may not be real."]}, "run_times": {"this_property": ["r²SCAN single point with band energies, 8 runs (18 atoms, 512 k-points, spin-polarised): from 2.6 min (bands at 48 k-points) to 5.5 min (bands at 320 k-points) on 16 vCPUs (AMD EPYC), summing to 36 min.", "BoltzTraP2, band interpolation and Boltzmann transport, 4 runs (18 atoms, 20 bands): from 5 s (48 irreducible k-points) to 11 s (712 irreducible k-points) on 4 vCPUs (AMD EPYC), summing to 29 s.", "Together these used 9.6 vCPU-hours."]}}